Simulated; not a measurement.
{"formula": "BaIn", "space_group": "Cmcm", "property": "plasma frequency and Fermi velocity", "method": {"name": "r²SCAN", "program": "The DFT code and BoltzTraP2 26.3.1", "known_error": "In our tests on 28 metals, its plasma frequencies missed the measured ones by 13% in the median and were mostly too high, most of all in the magnets Fe and FeSn, at 1.7 and 2.6 times the measured."}, "notes": ["BoltzTraP2 interpolated the bands from 2198 irreducible k-points. The sums over the Fermi surface are at 300 K, without spin–orbit coupling. The plasma frequency is Drude's, unscreened. All electrons are taken to have one mean free path λ, which isn't calculated. Correlations that make electrons heavier are left out."], "values": {"plasma_frequency_eV": 2.0, "rms_fermi_velocity_1e5_m_per_s": 4.54, "resistivity_times_mean_free_path_1e-16_ohm_m2": 61.8, "lowest_plasma_frequency_eV": 1.88, "highest_plasma_frequency_eV": 2.15, "resistivity_times_mean_free_path_along_best_axis_1e-16_ohm_m2": 58.2, "resistivity_times_mean_free_path_along_worst_axis_1e-16_ohm_m2": 69.3}, "structure": {"cell": {"a": 8.243, "b": 12.696, "c": 5.579}, "sites": [["Ba", "4c", 0, 0.1264, 0.25], ["Ba", "4c", 0, 0.678, 0.25], ["In", "8g", 0.198, 0.4233, 0.25]], "relaxed_in": "r²SCAN", "starting_structure": "a calculated one from the Materials Project"}, "ground_state": {"method": "r²SCAN", "program": "dft", "energy_above_hull_meV_per_atom": 0, "magnetic_order": "none"}, "notes_on_the_results": {"notes": ["The plasma frequency is 2.15 eV along c, 1.95 along b and 1.88 along a, with a root mean square of 2.00.", "The resistivity times λ is 58.2 × 10⁻¹⁶ Ω m² along c, 59.1 along a and 69.3 along b, with a harmonic mean of 61.8."]}, "run_times": {"this_property": ["r²SCAN single point with band energies (8 atoms, 150 k-points, bands at 52 k-points): 16 s on 4 vCPUs (AMD EPYC).", "r²SCAN single point with band energies, 8 runs (8 atoms, 150 k-points): from 11 s (bands at 320 k-points) to 89 s (bands at 2,198 k-points) on 16 vCPUs, summing to 4.6 min.", "BoltzTraP2, band interpolation and Boltzmann transport, 5 runs (8 atoms, 4 bands): from 2 s (52 irreducible k-points) to 18 s (2,198 irreducible k-points) on 4 vCPUs (AMD EPYC), summing to 28 s.", "Together these used 76 vCPU-minutes."]}}